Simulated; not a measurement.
{"formula": "V2Ni3B2", "space_group": "Cmmm", "property": "relaxed structure and formation energy", "method": {"name": "r²SCAN", "program": "dft", "known_error": "On alloys and other crystals with few anions or none in our tests, it missed measured formation enthalpies by 0.05 eV per atom and volumes by 1.5% on average. Its competing phases and elements may have used any of our builds. Put on one zero, their energies agreed within 0.13 meV per atom in nine of ten, but about one magnetic run in fifty ended in another state."}, "notes": ["A learned potential took the relaxation's first steps, and DFT finished it. No distortion of lower symmetry was looked for, except any that an order of spins or orbitals brings, so the crystal may be unstable against one.", "The hull is built from a list of measured and predicted phases of these elements, in the same method. Most of those were relaxed by a learned potential and then loosely by DFT, which in a few left the potential's cell as it was.", "In our tests the cohesive energies of 22 transition metals missed by 0.4 eV per atom on average, and a compound carries its elements' errors in proportion.", "The states at the Fermi level are averaged over about 0.1 eV.", "A label such as Ni1 counts that element's sites, in the structure's order.", "The formation energy is relative to bcc V, ferromagnetic fcc Ni and α-rhombohedral B.", "Our list of phases has no other structure of this formula, so none was compared."], "structure": {"cell": {"a": 2.926, "b": 15.192, "c": 3.035}, "sites": [["V", "4i", 0, 0.1721, 0], ["Ni", "2a", 0, 0, 0], ["Ni", "4j", 0, 0.4193, 0.5], ["B", "4j", 0, 0.2807, 0.5]], "relaxed_in": "r²SCAN", "before_relaxation": {"source": "a calculated one from the Alexandria database", "space_group": "Cmmm", "cell": {"a": 2.942, "b": 15.343, "c": 3.07}, "sites": [["V", "4i", 0, 0.1725, 0], ["Ni", "2a", 0, 0, 0], ["Ni", "4j", 0, 0.4187, 0.5], ["B", "4j", 0, 0.2803, 0.5]]}}, "values": {"formation_energy_eV_per_atom": -0.451, "energy_above_hull_meV_per_atom": 82, "cohesive_energy_eV_per_atom": 5.55, "band_gap_eV": 0.0, "states_at_fermi_level_per_eV_per_atom": 0.78, "unenhanced_sommerfeld_coefficient_mJ_per_K2_per_mol_of_atoms": 1.83, "density_g_per_cm3": 7.37, "volume_Å3_per_atom": 9.64, "magnetic_order": "none", "dimensions_of_bonding": 3, "is_polar": false, "nearest_neighbours_Å": {"B–B": 1.73, "Ni–B": 2.11, "V–B": 2.23, "Ni–Ni": 2.44}, "neighbours": {"V": "6 B (4 at 2.23 and 2 at 2.24 Å), 5 Ni (4 at 2.52 and 1 at 2.61 Å) and 6 V (2 at 2.78, 2 at 2.93 and 2 at 3.04 Å)", "Ni1": "8 Ni at 2.44 Å and 2 V at 2.61 Å", "Ni2": "1 B at 2.11 Å, 5 Ni (4 at 2.44 and 1 at 2.45 Å) and 4 V at 2.52 Å", "B": "2 B at 1.73 Å (115° apart), 1 Ni at 2.11 Å and 6 V (4 at 2.23 and 2 at 2.24 Å)"}, "lowest_mixture_of_other_formulas": [{"formula": "V3Ni20B6", "space_group": "Fm-3m", "share_of_atoms": 0.429, "formation_energy_eV_per_atom": -0.308, "structure_is_from": "the Materials Project"}, {"formula": "VB", "space_group": "Cmcm", "share_of_atoms": 0.394, "formation_energy_eV_per_atom": -0.917, "structure_is_from": "the Materials Project"}, {"formula": "VNi3", "space_group": "I4/mmm", "share_of_atoms": 0.177, "formation_energy_eV_per_atom": -0.223, "structure_is_from": "the Materials Project"}], "energy_above_that_mixture_meV_per_atom": 82}, "notes_on_the_results": {"notes": ["No lower state came from starting with parallel or opposed spins."]}, "run_times": {"relaxation_and_ground_state": ["The learned potential PET-OMat, first guess at the structure, which DFT may not use (7 atoms): 9 s on 4 vCPUs (Intel Xeon).", "r²SCAN single point, 9 runs: from 6 s (7 atoms, 480 k-points, light settings) to 19 s (14 atoms, 240 k-points, spin-polarised, light settings) on 4 vCPUs (AMD EPYC), summing to 96 s.", "r²SCAN single point, 3 runs (14 atoms, 240 k-points, spin-polarised, light settings): 12 to 16 s each on 16 vCPUs (AMD EPYC), summing to 41 s.", "r²SCAN relaxation (7 atoms, 560 k-points, 6 steps): 15 s on 4 vCPUs (AMD EPYC).", "r²SCAN single point with band energies (7 atoms, 640 k-points, bands at 529 k-points): 9 s on 16 vCPUs (AMD EPYC).", "Together these used 21 vCPU-minutes."]}}